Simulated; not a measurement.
{"formula": "TlPt2S3", "space_group": "R-3m", "property": "effective masses", "method": {"name": "r²SCAN+rVV10 without spin–orbit coupling or phonons, as the bare bands' conductivity masses, averaged over each edge's carriers at 300 K", "program": "The DFT code and BoltzTraP2 26.3.1", "known_error": "Without spin–orbit coupling, masses in compounds of Tl, Pb, Bi, Po or At can be far off, and in our tests on two lead chalcogenides were about four times the measured ones or more."}, "notes": ["A carrier's mass is the harmonic mean over directions.", "The distance to the next band is the least at one k-point, among the states within 0.1 eV of the edge.", "Spin–orbit coupling on its heavy atoms can change the masses markedly.", "Coordinates of k are in the reciprocal axes of the conventional cell.", "The remaining notes are on the crystal's structure and ground state.", "The gap in r²SCAN+rVV10 is typically 20 to 30% too narrow, by our tests.", "With spin–orbit coupling a gap in r²SCAN+rVV10 is usually too narrow, so it needn't be nearer the real one than the gap without."], "caution": "Some of these results are doubtful; see the notes after them.", "structure": {"cell": {"a": 7.066, "c": 18.163}, "sites": [["Tl", "6c", 0, 0, 0.2083], ["Pt", "3a", 0, 0, 0], ["Pt", "9e", 0.5, 0, 0], ["S", "18h", 0.1635, 0.8365, 0.601]], "relaxed_in": "r²SCAN+rVV10", "starting_structure": "a calculated one from the Alexandria database"}, "values": {"electron_mass_mₑ": 0.48, "electron_masses_by_direction_mₑ": {"in the ab plane": 0.41, "along c": 0.74}, "electron_density_of_states_mass_mₑ": 1.2, "effective_density_of_conduction_states_at_300_K_per_cm3": 3.1e+19, "conduction_bottom_at": "zone-boundary point k = (0, 0.5, 1)", "distance_to_the_next_conduction_band_eV": 0.14, "hole_mass_mₑ": 0.77, "hole_masses_by_direction_mₑ": {"in the ab plane": 1.3, "along c": 0.42}, "hole_density_of_states_mass_mₑ": 1.6, "effective_density_of_valence_states_at_300_K_per_cm3": 5.2e+19, "valence_top_at": "zone-boundary point k = (0, 0, 1.5)", "distance_to_the_next_valence_band_eV": 0.23}, "ground_state": {"method": "r²SCAN+rVV10", "program": "dft", "energy_above_hull_meV_per_atom": 6, "magnetic_order": "none"}, "notes_on_the_results": {"notes": ["HSE06 puts the conduction bottom at zone-boundary point k = (0, 0, 1.5), so the electrons' masses may differ from these.", "The remaining notes are on the crystal's structure and ground state.", "The crystal lies 6 meV per atom above another structure of this formula, one from the Materials Project in space group P-3m1."]}, "run_times": {"this_property": ["r²SCAN+rVV10 single point with band energies (12 atoms, 50 k-points, bands at 32 k-points): 14 s on 4 vCPUs (Intel Xeon).", "r²SCAN+rVV10 single point with band energies, 5 runs (12 atoms, 50 k-points): from 20 s (bands at 185 k-points) to 26 s (bands at 320 k-points) on 16 vCPUs (Intel Xeon), summing to 1.9 min.", "BoltzTraP2, band interpolation and Boltzmann transport (12 atoms, 5 bands, 693 irreducible k-points): 18 s on 4 vCPUs (AMD EPYC).", "Together these used 33 vCPU-minutes."]}}